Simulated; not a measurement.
{"formula": "Zn2SeS", "space_group": "R3m", "property": "point defect", "of": {"defect": "S on Zn's site", "site": ["Zn", "3a", 0, 0, 0]}, "method": {"name": "HSE06 supercell at one k-point, with the atoms held where r²SCAN left them after a search in PBEsol, and corrected for its size", "program": "VASP 6.6.1, with our DFT code for the band gap and the permittivities, and pydefect 0.10.1 for the correction", "known_error": "This sort of defect wasn't checked systematically, but donors' levels deeper than 0.1 eV were 0.3 eV from measured ones on average, and anion vacancies' 0.5 eV."}, "notes": ["Only the nearest neighbours are listed, so longer bonds may be left out.", "The remaining notes are on the crystal's structure and ground state.", "The gap in r²SCAN is typically 20 to 30% too narrow, by our tests."], "caution": "Some of these results are doubtful; see the notes after them.", "structure": {"cell": {"a": 3.908, "c": 19.163}, "sites": [["Zn", "3a", 0, 0, 0], ["Zn", "3a", 0, 0, 0.4926], ["Se", "3a", 0, 0, 0.6207], ["S", "3a", 0, 0, 0.1216]], "relaxed_in": "r²SCAN", "starting_structure": "a calculated one from the Materials Project"}, "values": {"host_band_gap_eV": 2.61, "stable_charges": [2, 1, 0, -2], "further_charges_may_be_stable": true, "transition_levels": [{"charges": "+2/+1", "above_valence_band_eV": 0.17, "below_conduction_band_eV": 2.44}, {"charges": "+1/0", "above_valence_band_eV": 0.52, "below_conduction_band_eV": 2.09}, {"charges": "0/-2", "above_valence_band_eV": 1.61, "below_conduction_band_eV": 1.0}]}, "ground_state": {"method": "r²SCAN", "program": "our DFT code", "energy_above_hull_meV_per_atom": 13, "magnetic_order": "none"}, "notes_on_the_results": {"notes": ["Charges from +4 to −2 were calculated, in a supercell of 48 atoms whose images lie 10.3 Å apart. There, at one mean-value k-point, away from Γ, VASP relaxed 26 defect structures with PBEsol, and then, with r²SCAN, the best at each charge that the defect held. A relaxation stops, often at its first step in the second functional, once it is predicted to gain under 4 meV more in the first or 8 meV in the second, and that gain is counted. One that runs out of steps may have up to 50 meV left. The size correction (after Kumagai and Oba) uses a static permittivity of 9.0 to 9.1 by axis. Of two sites it is on the one that is lowest at a charge of +4, by 0.79 eV in PBEsol. Its other charges were started only there, and on another site its levels may differ.", "VASP then ran HSE06 on five of the defect's structures and on the perfect cell, with the atoms held. Those are the states that were stable in r²SCAN or might become so, and the hybrid hasn't tested any other charge. The valence-band top is the perfect cell's highest level, moved by r²SCAN's step from its k-point to the true top, and the gap of 2.6 eV is HSE06's by our DFT code.", "As the Fermi level rises through the gap, the defect's charge goes from +2 to +1, then 0, then −2. (+2/+1) lies 0.17 eV above the valence-band top and 2.44 eV below the conduction-band bottom. (+1/0) lies 0.52 eV above the valence-band top and 2.09 eV below the conduction-band bottom. (0/−2) lies 1.61 eV above the valence-band top and 1.00 eV below the conduction-band bottom. It takes more than one electron at once, but there the charge −1 lies 0.05 eV higher, so near that a negative U isn't shown.", "Counting from the valence-band top, the study from r²SCAN's energies, in the same gap, has (+2/+1) at 0.13 eV; (+1/0) at 0.54 eV; (0/−2) at 1.58 eV.", "At a charge of +2, it has 3 Se at 2.37 Å and 1 S at 2.78 Å, where Zn had 1 S at 2.33 Å and 3 Se at 2.42 Å. At a charge of +1, with one unpaired electron and 76% of the atoms' spin on one S and three Se, it has 3 Se at 2.39 to 2.46 Å, where Zn had 1 S at 2.33 Å and 3 Se at 2.42 Å (of which 1 S is now 3.01 Å away), and lies 0.5 Å off the site. At a charge of 0, it has 3 Se at 2.40 to 2.51 Å, where Zn had 1 S at 2.33 Å and 3 Se at 2.42 Å (of which 1 S is now 3.31 Å away), and lies 0.9 Å off the site. At a charge of −2, it has 1 S at 2.11 Å and 2 Zn at 2.35 Å, where Zn had 1 S at 2.33 Å and 3 Se at 2.42 Å (of which 3 Se are now 3.11 to 3.58 Å away), and lies 1.9 Å off the site, and one S atom has moved 1.3 Å away from the defect's site.", "That near the valence-band top, and at so high a charge, (+2/+1) may not lie in the gap at all, given the error of the correction for the cell's size.", "HSE06 often makes so wide a gap too narrow, by a few tenths of an eV or, in the widest, by over 2 eV, so levels may lie further from one edge or both than is given, and one just inside the true gap may be missed.", "Another form of this crystal is 3 meV per atom lower, so this one may be unstable to a distortion that this supercell can't hold."]}, "run_times": {"this_property": ["Our DFT code, r²SCAN single point (4 atoms, 108 k-points): 5 s on 4 vCPUs (AMD EPYC).", "Our DFT code, HSE06 single point (4 atoms, 108 k-points): 12 s on 16 vCPUs (AMD EPYC).", "Our DFT code, r²SCAN single point with band energies (4 atoms, 256 k-points, bands at 4 k-points): 6 s on 4 vCPUs (AMD EPYC).", "Our DFT code, r²SCAN DFPT Γ-point phonons, permittivity and Born charges with their ground state (4 atoms, 196 k-points, further k-points of its own for the field's response): 41 s on 4 vCPUs (AMD EPYC).", "pydefect, finite-size charge corrections, 28 runs: 2 to 4 s each on 4 vCPUs (AMD EPYC), summing to 68 s.", "Its runs, timed or not, include those on the perfect crystal, and the semilocal search for the defect's structures."]}}